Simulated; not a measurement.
{"formula": "AgScP2S6", "space_group": "P-31c", "property": "point defect", "of": {"defect": "Se on S's site"}, "method": {"name": "r²SCAN+rVV10 supercell at one k-point, searched from several starting structures in PBEsol, corrected for its size, and set against HSE06's band edges", "program": "VASP 6.6.1, with our DFT code for the band edges and the permittivity, and pydefect 0.10.1 for the correction", "known_error": "This sort of defect wasn't checked systematically, but donors' levels deeper than 0.1 eV were 0.4 eV from measured ones on average, and anion vacancies' 0.6 eV; formation energies were 0.5 eV off for Schottky and Frenkel pairs, nearly all in halides, and a like calculation of neutral oxygen vacancies was 0.8 eV off."}, "notes": ["Charges from +2 to −2 were calculated, in a supercell of 60 atoms whose images lie 10.7 Å apart. There, at one mean-value k-point, away from Γ, VASP relaxed 13 defect structures with PBEsol, and then, with r²SCAN+rVV10, the best at each charge that the defect held. A relaxation stops, often at its first step in the second functional, once it is predicted to gain under 4 meV more in the first or 8 meV in the second, and that gain is counted. One that runs out of steps may have up to 50 meV left. The size correction (after Kumagai and Oba) uses a static permittivity of 5.4 to 12.4 by axis.", "An electron that might trap itself beside it wasn't sought. Only the nearest neighbours are listed, so longer bonds may be left out. HSE06 often makes so wide a gap too narrow, by a few tenths of an eV or, in the widest, by over 2 eV, so levels may lie further from one edge or both than is given, and one just inside the true gap may be missed. The edges' error also passes into the formation energies of charged states, and of those with a shallow or localised carrier.", "The remaining notes are on the crystal's structure and ground state.", "r²SCAN+rVV10 puts Cu's and Ag's filled d levels too high, so such a compound's gap is typically 0.6 to 1.1 eV too narrow, and can close."], "caution": "Some of these results are doubtful; see the notes after them.", "structure": {"cell": {"a": 6.163, "c": 12.914}, "sites": [["Ag", "2c", "1/3", "2/3", 0.25], ["Sc", "2a", 0, 0, 0.25], ["P", "4f", "1/3", "2/3", 0.6644], ["S", "12i", 0.0303, 0.3383, 0.6209]], "relaxed_in": "r²SCAN+rVV10", "starting_structure": "a measured one from the Crystallography Open Database"}, "values": {"host_band_gap_eV": 2.96, "stable_charges": [0], "transition_levels": [], "formation_energy_with_fermi_level_at_valence_band_top_eV": {"0": 0.03, "-2": 6.0}, "formation_energy_with_fermi_level_in_mid_gap_eV": 0.03, "growth_for_these_energies": {"favours_the_defect": "most", "chemical_potentials_from_elements_at_0_K_eV": {"Se": 0.0, "S": -0.27}, "in_equilibrium_with": ["solid AgScP₂Se₆ from the Materials Project"]}}, "ground_state": {"method": "r²SCAN+rVV10", "program": "our DFT code", "energy_above_hull_meV_per_atom": 0, "magnetic_order": "none"}, "notes_on_the_results": {"notes": ["Aligned by the mean electrostatic potential, HSE06's valence-band top lies 0.46 eV below r²SCAN+rVV10's, and its conduction-band bottom 0.35 eV above r²SCAN+rVV10's, whose gap is 2.16 eV with the supercell's settings. Unless it is said below, a deep level stays put while those edges move, so its depth changes by that edge's shift.", "No negative state was found to be stable in the gap (though the crossing (0/−2) lies only 0.02 eV inside the conduction band).", "At a charge of 0, it has 1 P at 2.19 Å, where S had 1 P at 2.03 Å. At a charge of +1 the defect has the localised hole. 40% of its orbital is on one Ag, with 16% on one Se and 30% in all on three S nearby. The Ag's 5 bonds to S, of 2.75 to 2.81 Å, change by between −0.18 and +0.14 Å, and its bond to Se, of 2.80 Å, shortens by 0.12 Å.", "At a charge of −2 it or the atoms near it can rearrange, but the best such structure that was found misses being stable by 0.05 eV where it comes nearest: it has 1 P at 2.44 Å, 1 Sc at 2.52 Å and 1 Ag at 2.74 Å, where S had 1 P at 2.03 Å, 1 Sc at 2.60 Å and 1 Ag at 2.78 Å, and lies 0.5 Å off the site.", "The following capture's numbers are only for information, and aren't settled, since the energy of one of its two charges isn't. At a charge of +1 the defect can capture an electron from the conduction-band bottom, which frees 2.64 eV. The atoms then move, by 2.9 amu^½ Å in mass-weighted distance, and give 0.37 eV to phonons, so the emission peaks at 2.27 eV. Of that relaxation, 0.13 eV is the correction for the cell's size, mostly for the ions' polarisation beyond it. The motion and its forces are only those within the cell. By the forces that set off that motion, the phonons' mean energy is 35 meV, and so the Huang–Rhys factor is 11. That makes the band 0.27 eV wide at half its height in the cold, and 0.35 eV at 300 K. The two states' parabolas cross 3.5 eV up, which is the classical barrier to capture without light. Any error in HSE06's gap passes into these energies.", "A hole traps itself beside it by 0.32 eV, and in the perfect crystal by perhaps 0.20 eV, so the defect hardly binds it, and the energy and levels at a charge of +1 aren't counted.", "These numbers aren't settled, and are only for information. With the Fermi level at the valence-band top, the formation energy came out at −0.29 eV at a charge of +1. A localised carrier's energy is from an orbital of the distorted cell without it, and moves with its band edge from r²SCAN to HSE06. Counted from the valence-band top, the runs put the level (+1/0) at 0.32 eV."]}, "run_times": {"this_property": ["Our DFT code, r²SCAN single point, 2 runs (20 atoms): 9 s (32 k-points) and 14 s (108 k-points) on 4 vCPUs (AMD EPYC).", "Our DFT code, r²SCAN single point with band energies, 3 runs (20 atoms, 32 k-points): from 7 s (bands at 31 k-points) to 9 s (bands at 26 k-points) on 16 vCPUs (AMD EPYC), summing to 24 s.", "Our DFT code, r²SCAN single point with band energies (20 atoms, 75 k-points, bands at 4 k-points): 10 s on 4 vCPUs (AMD EPYC).", "Our DFT code, HSE06 single point with band energies (20 atoms, 32 k-points, bands at 4 k-points): 1.7 min on 16 vCPUs (AMD EPYC).", "Our DFT code, r²SCAN DFPT Γ-point phonons, permittivity and Born charges with their ground state (20 atoms, 48 k-points, further k-points of its own for the field's response): 64 s on 16 vCPUs (AMD EPYC).", "pydefect, finite-size charge corrections, 29 runs: 2 to 8 s each on 4 vCPUs (AMD EPYC), summing to 1.8 min.", "Its runs, timed or not, include those on the perfect crystal, and any on an element, but not those behind its hull of competing phases."]}}